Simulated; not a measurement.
{"formula": "MnAs2O7", "space_group": "P2_1", "property": "orbital make-up of the electronic states", "method": {"name": "r²SCAN+U (U = 1.7 eV on Mn), with Löwdin's projections of the states", "program": "our DFT code", "known_error": "In our tests on eleven compounds of Cr to Ni, VASP's U, which acts on other orbitals than our DFT code's, gave the d states 1 to 9 points more of the valence edge, in one made the lowest empty state another band's, and moved the d states' centre up by up to 0.4 eV and the anion's p down by up to 0.6 in the five where those were compared, while another choice of orbitals often changes a share by 10 to 60% of itself."}, "notes": ["Our DFT code projects the states on free atoms' orbitals, made orthogonal by Löwdin's method, and our own script averages over energy, so counts and shares are approximate.", "A shell's centre is the mean energy of the middle 80% of its filled states, over all its element's atoms, and its marks are the means around their 10% and 90% points. Its count includes its share of the bonds, so a formally empty shell has one too.", "What a shell has below the lowest energy that is counted, as in the 2s bands of N, O and F, is left out, so its count can be short.", "Energies are from the valence-band top, and states are counted down to −12 eV, or −17 for As 4s. A shell may have gaps between its marks, so its centre is a mean and needn't be a level. Weight in a distant band can pull a mark far out, and the centre too.", "The U lowers the filled states of the shell that it acts on and raises the empty ones, so these figures depend on its size.", "The shares of the highest filled and the lowest empty state are means over any states that are degenerate with them. Those within 0.3 eV can differ, since a flatter band nearby can outweigh that state.", "The rest of the states lies in shells that aren't named, such as most elements' outer s, or in no orbital, as between the atoms. Most metals' empty p shells aren't projected on, so their neighbours' counts and shares take in part of that weight.", "The remaining notes are on the crystal's structure and ground state.", "In our tests on oxides, the gap in r²SCAN with a U missed measured ones by 0.5 eV on average, and was about as often too wide as too narrow.", "r²SCAN+U can choose the wrong magnetic order, or give one to a crystal that really has none."], "caution": "The crystal's structure or ground state is in some doubt; see the notes after the results.", "structure": {"cell": {"a": 4.855, "b": 7.86, "c": 7.156, "beta": 105.8}, "sites": [["Mn", "2a", 0.2235, 0, 0.2321], ["As", "2a", 0.2201, 0.7341, 0.5991], ["As", "2a", 0.3948, 0.3258, 0.0047], ["O", "2a", 0.0748, 0.1928, 0.3297], ["O", "2a", 0.1013, 0.8433, 0.393], ["O", "2a", 0.133, 0.4687, 0.9559], ["O", "2a", 0.3061, 0.1219, 0.028], ["O", "2a", 0.3949, 0.8119, 0.1461], ["O", "2a", 0.4126, 0.886, 0.7607], ["O", "2a", 0.4189, 0.5601, 0.5899]], "relaxed_in": "r²SCAN+U (U = 1.7 eV on Mn)", "starting_structure": "a guess, made by putting other elements into another crystal's structure, and relaxing or resizing it with learned potentials"}, "values": {"filled_shells": {"Mn 3d": {"electrons_per_atom": 4.7, "centre_eV": -3.82, "lower_mark_eV": -6.0, "upper_mark_eV": -1.1}, "As 4s": {"electrons_per_atom": 0.5, "centre_eV": -8.84, "lower_mark_eV": -9.7, "upper_mark_eV": -5.7}, "As 4p": {"electrons_per_atom": 1.2, "centre_eV": -4.81, "lower_mark_eV": -6.7, "upper_mark_eV": -1.9}, "O 2p": {"electrons_per_atom": 4.9, "centre_eV": -2.46, "lower_mark_eV": -6.3, "upper_mark_eV": -0.5}}, "shares_within_0.3_eV_of_the_valence_band_top_percent": {"O 2p": 96, "Mn 3d": 2, "the rest": 1}, "shares_within_0.3_eV_of_the_conduction_band_bottom_percent": {"Mn 3d": 53, "O 2p": 32, "As 4p": 3, "As 4s": 2, "the rest": 10}, "shares_of_the_highest_filled_state_percent": {"O 2p": 96, "Mn 3d": 2, "the rest": 1}, "shares_of_the_lowest_empty_state_percent": {"Mn 3d": 55, "O 2p": 28, "As 4p": 4, "As 4s": 2, "the rest": 11}}, "ground_state": {"method": "r²SCAN+U", "program": "our DFT code", "energy_above_hull_meV_per_atom": 15, "magnetic_order": "antiferromagnetic"}, "notes_on_the_results": {"notes": ["The remaining notes are on the crystal's structure and ground state.", "The crystal lies 15 meV per atom above another structure of this formula, one from our own calculations in space group P-1."]}, "run_times": {"this_property": ["Our DFT code, r²SCAN+U single point with density of states (40 atoms, 48 k-points, 392-point k-mesh for the density of states, spin-polarised): 7.0 min on 16 vCPUs (AMD EPYC)."]}}